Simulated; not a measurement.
{"formula": "La2Ru2In", "space_group": "C2/c", "property": "electric field gradients and quadrupole couplings", "method": {"name": "r²SCAN", "program": "dft", "known_error": "In our tests on 74 crystals, 83 quadrupole couplings of various elements lay typically 10% from the measured ones, and within 25% four times in five, though small ones can be far off."}, "notes": ["The gradients are for atoms at rest. Vzz is the tensor's principal value of largest size. A coupling is the size of eQVzz/h, for the isotope's tabulated quadrupole moment Q (Stone, IAEA, INDC(NDS)-0833, 2021).", "Spin–orbit coupling is left out, which can move the gradients at and beside In. In our tests it moved some heavy elements' by next to nothing, and Bi's in Bi₂Se₃ by over half."], "caution": "Some of these results are doubtful; see the notes after them.", "values": {"sites": {"La": {"Vzz_1e21_V_per_m2": 16.2, "asymmetry": 0.67, "isotope": "139La", "quadrupole_coupling_size_MHz": 80.8, "highest_NQR_line_MHz": 16.5}, "Ru": {"Vzz_1e21_V_per_m2": 9.16, "asymmetry": 0.95, "isotope": "101Ru", "quadrupole_coupling_size_MHz": 102, "highest_NQR_line_MHz": 27.2}, "In": {"Vzz_1e21_V_per_m2": -13.2, "asymmetry": 0.2, "Vzz_axis": "at 16° to its shortest bond (to Ru)", "isotope": "115In", "quadrupole_coupling_size_MHz": 246, "highest_NQR_line_MHz": 40.8}}}, "structure": {"cell": {"a": 10.46, "b": 6.029, "c": 8.219, "beta": 112.91}, "sites": [["La", "8f", 0.1517, 0.1387, 0.1666], ["Ru", "8f", 0.1479, 0.3346, 0.5362], ["In", "4e", 0, 0.6085, 0.25]], "relaxed_in": "r²SCAN", "starting_structure": "a calculated one from the Open Quantum Materials Database"}, "ground_state": {"method": "r²SCAN", "program": "dft", "energy_above_hull_meV_per_atom": 28, "magnetic_order": "none"}, "notes_on_the_results": {"notes": ["By Löwdin's projections, In's p orbital along the axis of Vzz holds 0.79 electrons, and the two across it 0.68 each on average. These counts move charge from anions to cations, so they compare only between sites with like neighbours, and to about 0.03 electron. In our tests an imbalance of under 0.2 electron followed the gradient poorly.", "At La and Ru, a coarser mesh of k-points may change the gradient by up to a quarter, or by 0.04 × 10²¹ V/m² where it is small.", "Where the asymmetry is near 1, Vzz's sign and axis say little."]}, "run_times": {"this_property": ["r²SCAN single point with electric field gradients, 2 runs (10 atoms): 22 s (810 k-points) and 41 s (1,764 k-points) on 16 vCPUs (AMD EPYC).", "r²SCAN single point (10 atoms, 384 k-points): 23 s on 16 vCPUs (AMD EPYC).", "Together these used 23 vCPU-minutes."]}}